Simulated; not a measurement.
{"material": "TiNi₂Ga on Ga₂AsSb(001)", "family": "metallic compounds on III–V and II–VI semiconductors", "design": {"semiconductor": "Ga2AsSb", "face": "(001)", "contact": "TiNi2Ga"}, "name": "TiNi₂Ga on Ga₂AsSb(001)", "semiconductor": "Ga2AsSb", "semiconductor_face": "(001)", "contact": "TiNi2Ga", "contact_structure": "relaxed from COD 1522461", "contact_space_group": "Fm-3m", "spin": "none, so any magnetic order is left out", "terminating_element": null, "segregated_element": null, "method": "Periodic cells of alternating semiconductor and contact, each with two interfaces and its own orientation of the contact, which takes the strain. The learned potential PET-MAD chose each cell's endings and arrangement. Our DFT code then relaxed all but the semiconductor's middle in r²SCAN (PAW, 480 eV). A barrier joins r²SCAN's Fermi level to the bulk's HSE06 band edges through the electrostatic potential in that middle, with spin–orbit coupling in the valence edge. It and the interface energy are means of the cell's two interfaces. The interface energy is against the bulk semiconductor and the strained contact, whose strain energy is the learned potential's, at the chemical potentials given, which are in the middle of any range that is left free, and against the pure element for any added atoms. That with no reservoir has each cell at the potentials that favour it least, of those that the two crystals allow with the difference between the two mixed elements held as given. A relaxation has settled once its forces are under 0.12 eV/Å and the next step promises under 0.03 eV, or once they are under 0.35 eV/Å and two steps have gained under 0.03 eV.", "check_against_measurements": {"summary": "This method failed its comparison with measurements on such contacts. Against 47 published barriers of cleanly laid contacts on III–V crystals, nearly all pure metals and two on an antimony-covered face, it was 0.30 eV off (root mean square), and 0.19 eV too low on average. The difference between two contacts on one crystal was 0.22 eV off, which is worse than the 0.17 eV of predicting none, though the difference between two semiconductors under one metal did beat that. These compounds, the ordered alloys and interface energies are unchecked. So these values are this method's, and aren't known to be a real contact's.", "properties": {}}, "notes": ["arsenic's chemical potential is against its layers as r²SCAN relaxed them, which lie much further apart than in grey arsenic", "every interface is clean and at 0 K; the search lets the outer 3 to 4 Å of each crystal mix, which for a reactive metal can take up most or all of the contact, as that may be only 11 Å thick", "the search is short and can miss the lowest arrangement, and the barriers have no image lowering or band bending", "the k-mesh is shifted to leave out the zone's centre, so states at a band's very edge aren't sampled; a negative barrier means that the Fermi level lies in the band, and its size is rough", "VASP supplied the band edges' small steps from the k-mesh to the true extrema, and the spin–orbit shift", "the two mixed elements' chemical potentials differ as the energies of formation of GaAs and GaSb do, or as nearly as the contact allows", "Ga₂AsSb is an ordered crystal, which stands for the alloy with equal parts", "a parent compound's calculated gap is 0.2 to 0.4 eV too narrow, so this crystal's is probably narrower than the real alloy's"], "caution": "Some of these results are doubtful; see the notes after them.", "electron_barrier_eV": 0.05, "hole_barrier_eV": 0.36, "hse06_band_gap_eV": 0.41, "interface_energy_J_per_m2": 0.89, "interface_energy_with_no_reservoir_J_per_m2": 1.55, "values_are": "means over the cells", "cells_without_a_result": 0, "barrier_standard_error_eV": 0.1, "barrier_standard_error_is": "from the 0.14 eV by which such a contact's cells usually scatter", "chemical_potentials_against_the_elements_eV": {"Ga": -0.2, "As": -0.63, "Sb": -0.2, "Ti": -1.02, "Ni": -0.51}, "cells": [{"contact_face": "(100)", "contact_strains_percent": [1.2, 1.2], "area_angstrom2": 69.7, "formula": "As16Ga52Ni32Sb20Ti22", "electron_barrier_eV": 0.01, "hole_barrier_eV": 0.41, "interface_energy_J_per_m2": 0.76, "k_mesh": [4, 4, 1], "largest_force_eV_per_angstrom": 0.095, "relaxation_settled": true, "thickest_mixed_layer_angstrom": 0.0, "contact_atoms": 74, "contact_atoms_over_3.6_angstrom_from_the_semiconductors": 56, "structure_from_the_learned_potential": {"lattice_angstrom": [[8.351, 0.0, 0.0], [0.0, 8.351, 0.0], [2.081, -2.099, 39.599]], "species": ["Ti", "Ti", "Ti", "Ti", "Ga", "Ga", "Ga", "Ga", "Ni", "Ni", "Ni", "Ni", "Ni", "Ni", "Ni", "Ni", "Ga", "Ga", "Ga", "Ga", "Ti", "Ti", "Ti", "Ti", "Sb", "Sb", "Sb", "Sb", "Ti", "Ga", "Ga", "Ga", "Ga", "As", "As", "As", "As", "Ga", "Ga", "Ga", "Ga", "Sb", "Sb", "Sb", "Sb", "Ga", "Ga", "Ga", "Ga", "As", "As", "As", "As", "Ga", "Ga", "Ga", "Ga", "Sb", "Sb", "Sb", "Sb", "Ga", "Ga", "Ga", "Ga", "As", "As", "As", "As", "Ga", "Ga", "Ga", "Ga", "Sb", "Sb", "Sb", "Sb", "Ga", "Ga", "Ga", "Ga", "As", "As", "As", "As", "Ga", "Ga", "Ga", "Ga", "Ti", "Sb", "Sb", "Sb", "Sb", "Ti", "Ti", "Ti", "Ti", "Ga", "Ga", "Ga", "Ga", "Ni", "Ni", "Ni", "Ni", "Ni", "Ni", "Ni", "Ni", "Ga", "Ga", "Ga", "Ga", "Ti", "Ti", "Ti", "Ti", "Ni", "Ni", "Ni", "Ni", "Ni", "Ni", "Ni", "Ni", "Ga", "Ga", "Ga", "Ga", "Ti", "Ti", "Ti", "Ti", "Ni", "Ni", "Ni", "Ni", "Ni", "Ni", "Ni", "Ni"], "cartesian_positions_angstrom": [[4.162, 4.183, -15.364], [0.01, 4.182, -15.367], [4.164, 0.007, -15.354], [0.01, 0.007, -15.356], [6.268, 6.282, -15.353], [6.268, 2.077, -15.352], [2.092, 2.081, -15.338], [2.092, 6.281, -15.337], [4.181, 2.08, -14.014], [4.183, 6.288, -14.014], [0.008, 2.079, -14.013], [0.008, 6.287, -14.014], [6.263, 4.179, -13.923], [6.261, 8.352, -13.873], [2.087, 4.182, -13.824], [2.088, 0.008, -13.749], [4.202, 4.184, -12.569], [8.322, 4.183, -12.569], [8.297, 0.007, -12.533], [4.227, 0.008, -12.529], [6.263, 6.229, -12.39], [6.262, 2.138, -12.389], [2.088, 2.115, -12.384], [2.089, 6.257, -12.383], [0.013, 2.162, -10.397], [0.013, 6.203, -10.397], [4.164, 6.202, -10.394], [4.162, 2.161, -10.395], [6.262, 0.006, -10.385], [0.046, 0.006, -8.684], [4.135, 8.358, -8.68], [4.194, 4.181, -8.63], [8.341, 4.182, -8.629], [6.264, 8.354, -7.296], [6.266, 4.178, -7.27], [2.088, 0.006, -7.295], [2.091, 4.18, -7.284], [6.264, 6.252, -5.907], [6.264, 2.107, -5.906], [2.088, 6.247, -5.904], [2.088, 2.115, -5.903], [8.351, 6.264, -4.326], [0.0, 2.088, -4.326], [4.176, 6.264, -4.326], [4.176, 2.088, -4.326], [0.0, 0.0, -2.748], [0.0, 4.176, -2.748], [4.176, 0.0, -2.748], [4.176, 4.176, -2.748], [6.264, 8.351, -1.374], [6.264, 4.176, -1.374], [2.088, 0.0, -1.374], [2.088, 4.176, -1.374], [6.264, 6.264, 0.0], [6.264, 2.088, 0.0], [2.088, 6.264, 0.0], [2.088, 2.088, 0.0], [8.351, 6.264, 1.579], [0.0, 2.088, 1.579], [4.176, 6.264, 1.579], [4.176, 2.088, 1.579], [0.0, 0.0, 3.158], [0.0, 4.176, 3.158], [4.176, 0.0, 3.158], [4.176, 4.176, 3.158], [6.264, 8.351, 4.531], [6.264, 4.176, 4.531], [2.088, 0.0, 4.531], [2.088, 4.176, 4.531], [6.262, 6.264, 5.897], [6.262, 2.088, 5.897], [2.086, 6.265, 5.905], [2.086, 2.088, 5.906], [4.182, 6.258, 7.489], [8.341, 2.081, 7.49], [8.341, 6.259, 7.49], [4.183, 2.08, 7.49], [0.019, 4.17, 9.064], [4.153, 4.17, 9.064], [0.013, -0.005, 9.07], [4.161, -0.006, 9.069], [2.086, -0.01, 10.431], [2.086, 4.166, 10.444], [6.261, 4.167, 10.461], [6.263, -0.008, 10.467], [2.084, 6.268, 11.788], [2.085, 2.064, 11.788], [6.261, 6.212, 11.845], [6.263, 2.124, 11.848], [6.26, -0.006, 13.557], [4.104, 6.241, 13.554], [0.062, 6.239, 13.554], [0.066, 2.093, 13.557], [4.103, 2.094, 13.557], [4.155, 4.168, 15.546], [0.01, 4.167, 15.547], [0.037, -0.01, 15.553], [4.13, -0.008, 15.554], [6.257, 2.029, 15.693], [6.257, 6.314, 15.694], [2.08, 6.288, 15.732], [2.081, 2.057, 15.733], [6.26, 4.171, 16.913], [2.083, 4.171, 16.986], [6.265, -0.004, 17.037], [2.085, -0.003, 17.086], [4.186, 2.074, 17.178], [4.189, 6.247, 17.178], [8.332, 2.082, 17.179], [8.332, 6.256, 17.18], [4.184, 4.164, 18.501], [8.334, 4.169, 18.502], [4.187, -0.012, 18.515], [8.334, -0.006, 18.518], [6.257, 2.093, 18.52], [6.257, 6.246, 18.519], [2.082, 6.246, 18.526], [2.081, 2.094, 18.529], [-0.01, 2.09, 19.955], [-0.009, 6.256, 19.95], [4.177, 2.085, 19.952], [4.178, 6.252, 19.95], [6.261, 4.169, 19.979], [6.262, -0.004, 19.979], [2.084, 4.17, 19.958], [2.086, -0.004, 19.941], [2.08, 2.078, 21.38], [2.082, 6.26, 21.373], [6.261, 2.079, 21.388], [6.26, 6.258, 21.381], [4.168, -0.004, 21.38], [4.167, 4.168, 21.381], [-0.003, -0.002, 21.382], [-0.004, 4.169, 21.383], [6.257, -0.01, 22.814], [6.256, 4.177, 22.812], [2.091, -0.01, 22.808], [2.091, 4.177, 22.81], [4.168, 2.083, 22.805], [4.169, 6.26, 22.785], [-0.005, 2.082, 22.823], [-0.003, 6.26, 22.785]]}, "structure_relaxed_in_r2scan": {"lattice_angstrom": [[8.351, 0.0, 0.0], [0.0, 8.351, 0.0], [2.083, -2.1, 39.621]], "species": ["Ti", "Ti", "Ti", "Ti", "Ga", "Ga", "Ga", "Ga", "Ni", "Ni", "Ni", "Ni", "Ni", "Ni", "Ni", "Ni", "Ga", "Ga", "Ga", "Ga", "Ti", "Ti", "Ti", "Ti", "Sb", "Sb", "Sb", "Sb", "Ti", "Ga", "Ga", "Ga", "Ga", "As", "As", "As", "As", "Ga", "Ga", "Ga", "Ga", "Sb", "Sb", "Sb", "Sb", "Ga", "Ga", "Ga", "Ga", "As", "As", "As", "As", "Ga", "Ga", "Ga", "Ga", "Sb", "Sb", "Sb", "Sb", "Ga", "Ga", "Ga", "Ga", "As", "As", "As", "As", "Ga", "Ga", "Ga", "Ga", "Sb", "Sb", "Sb", "Sb", "Ga", "Ga", "Ga", "Ga", "As", "As", "As", "As", "Ga", "Ga", "Ga", "Ga", "Ti", "Sb", "Sb", "Sb", "Sb", "Ti", "Ti", "Ti", "Ti", "Ga", "Ga", "Ga", "Ga", "Ni", "Ni", "Ni", "Ni", "Ni", "Ni", "Ni", "Ni", "Ga", "Ga", "Ga", "Ga", "Ti", "Ti", "Ti", "Ti", "Ni", "Ni", "Ni", "Ni", "Ni", "Ni", "Ni", "Ni", "Ga", "Ga", "Ga", "Ga", "Ti", "Ti", "Ti", "Ti", "Ni", "Ni", "Ni", "Ni", "Ni", "Ni", "Ni", "Ni"], "cartesian_positions_angstrom": [[4.169, 4.182, -15.389], [0.007, 4.181, -15.391], [4.177, 0.008, -15.383], [-0.0, 0.007, -15.386], [6.266, 6.268, -15.363], [6.268, 2.096, -15.367], [2.089, 2.104, -15.358], [2.088, 6.259, -15.354], [4.172, 2.084, -14.023], [4.169, 6.284, -14.021], [0.014, 2.084, -14.021], [0.012, 6.282, -14.024], [6.262, 4.178, -13.93], [6.261, 8.356, -13.882], [2.084, 4.179, -13.8], [2.088, 0.006, -13.847], [4.207, 4.183, -12.616], [8.316, 4.183, -12.616], [8.322, 0.006, -12.594], [4.204, 0.007, -12.59], [6.263, 6.25, -12.414], [6.262, 2.113, -12.413], [2.091, 2.065, -12.41], [2.09, 6.297, -12.409], [0.006, 2.134, -10.412], [0.006, 6.225, -10.411], [4.171, 6.224, -10.406], [4.171, 2.136, -10.407], [6.264, 0.004, -10.366], [0.051, 0.004, -8.66], [4.127, 8.356, -8.66], [4.188, 4.18, -8.644], [8.341, 4.179, -8.649], [6.264, 8.354, -7.293], [6.265, 4.177, -7.271], [2.088, 0.003, -7.273], [2.088, 4.178, -7.283], [6.264, 6.253, -5.909], [6.264, 2.102, -5.909], [2.088, 6.237, -5.899], [2.088, 2.119, -5.898], [8.351, 6.264, -4.326], [0.0, 2.088, -4.326], [4.176, 6.264, -4.326], [4.176, 2.088, -4.326], [0.0, 0.0, -2.748], [0.0, 4.176, -2.748], [4.176, 0.0, -2.748], [4.176, 4.176, -2.748], [6.264, 8.351, -1.374], [6.264, 4.176, -1.374], [2.088, 0.0, -1.374], [2.088, 4.176, -1.374], [6.264, 6.264, 0.0], [6.264, 2.088, 0.0], [2.088, 6.264, 0.0], [2.088, 2.088, 0.0], [8.351, 6.264, 1.579], [0.0, 2.088, 1.579], [4.176, 6.264, 1.579], [4.176, 2.088, 1.579], [0.0, 0.0, 3.158], [0.0, 4.176, 3.158], [4.176, 0.0, 3.158], [4.176, 4.176, 3.158], [6.264, 8.351, 4.531], [6.264, 4.176, 4.531], [2.088, 0.0, 4.531], [2.088, 4.176, 4.531], [6.262, 6.263, 5.902], [6.263, 2.088, 5.902], [2.087, 6.263, 5.913], [2.087, 2.087, 5.913], [4.184, 6.265, 7.488], [8.341, 2.079, 7.487], [8.341, 6.265, 7.488], [4.184, 2.079, 7.487], [0.026, 4.171, 9.055], [4.145, 4.171, 9.055], [0.009, -0.004, 9.075], [4.163, -0.004, 9.075], [2.086, -0.005, 10.435], [2.085, 4.169, 10.441], [6.261, 4.17, 10.43], [6.261, -0.006, 10.458], [2.084, 6.266, 11.803], [2.084, 2.072, 11.807], [6.259, 6.204, 11.822], [6.26, 2.134, 11.822], [6.26, -0.008, 13.524], [4.126, 6.252, 13.566], [0.041, 6.252, 13.566], [0.038, 2.088, 13.57], [4.129, 2.086, 13.569], [4.2, 4.17, 15.568], [-0.035, 4.171, 15.569], [0.014, -0.008, 15.573], [4.154, -0.007, 15.572], [6.257, 2.058, 15.754], [6.259, 6.292, 15.75], [2.084, 6.293, 15.775], [2.084, 2.05, 15.776], [6.259, 4.177, 17.005], [2.08, 4.172, 16.958], [6.263, -0.002, 17.042], [2.083, -0.003, 17.088], [4.181, 2.085, 17.183], [4.184, 6.242, 17.177], [8.337, 2.092, 17.18], [8.336, 6.249, 17.181], [4.16, 4.166, 18.512], [8.357, 4.169, 18.515], [4.17, -0.009, 18.52], [8.351, -0.003, 18.525], [6.26, 2.083, 18.544], [6.261, 6.261, 18.541], [2.083, 6.252, 18.547], [2.082, 2.089, 18.55], [-0.007, 2.089, 19.957], [-0.007, 6.253, 19.938], [4.171, 2.085, 19.943], [4.174, 6.249, 19.924], [6.259, 4.174, 19.958], [6.261, -0.004, 19.977], [2.083, 4.172, 19.983], [2.085, -0.006, 19.977], [2.084, 2.083, 21.389], [2.09, 6.256, 21.389], [6.257, 2.09, 21.388], [6.253, 6.253, 21.389], [4.178, -0.014, 21.384], [4.18, 4.177, 21.389], [-0.009, -0.01, 21.389], [-0.012, 4.177, 21.394], [6.254, -0.008, 22.84], [6.253, 4.173, 22.854], [2.09, -0.008, 22.82], [2.089, 4.17, 22.834], [4.172, 2.082, 22.795], [4.173, 6.258, 22.82], [-0.007, 2.084, 22.8], [-0.005, 6.26, 22.799]]}}, {"contact_face": "(100)", "contact_strains_percent": [1.2, 1.2], "area_angstrom2": 87.2, "formula": "As20Ga62Ni41Sb20Ti25", "electron_barrier_eV": 0.09, "hole_barrier_eV": 0.32, "interface_energy_J_per_m2": 1.02, "rough_electron_barriers_at_the_semiconductors_upper_and_lower_faces_from_the_field_in_its_middle_eV": [0.18, 0.0], "k_mesh": [4, 4, 1], "largest_force_eV_per_angstrom": 0.08, "relaxation_settled": true, "thickest_mixed_layer_angstrom": 0.0, "contact_atoms": 91, "contact_atoms_over_3.6_angstrom_from_the_semiconductors": 67, "structure_from_the_learned_potential": {"lattice_angstrom": [[4.176, 8.351, 0.0], [-8.351, 4.176, 0.0], [0.628, -5.027, 36.724]], "species": ["Ti", "Ti", "Ga", "Ga", "Ti", "Ti", "Ga", "Ti", "Ga", "Ga", "Ni", "Ni", "Ni", "Ni", "Ni", "Ni", "Ni", "Ni", "Ni", "Ni", "Ga", "Ga", "Ti", "Ga", "Ga", "Ga", "Ti", "Ti", "Ti", "Ti", "Ga", "Ga", "Sb", "Sb", "Sb", "Sb", "Sb", "Ga", "Ga", "Ga", "Ga", "Ga", "As", "As", "As", "As", "As", "Ga", "Ga", "Ga", "Ga", "Ga", "Sb", "Sb", "Sb", "Sb", "Sb", "Ga", "Ga", "Ga", "Ga", "Ga", "As", "As", "As", "As", "As", "Ga", "Ga", "Ga", "Ga", "Ga", "Sb", "Sb", "Sb", "Sb", "Sb", "Ga", "Ga", "Ga", "Ga", "Ga", "As", "As", "As", "As", "As", "Ga", "Ga", "Ga", "Ga", "Ga", "Sb", "Sb", "Sb", "Sb", "Sb", "Ga", "Ga", "Ga", "Ga", "Ga", "As", "As", "As", "As", "As", "Ni", "Ti", "Ti", "Ti", "Ti", "Ga", "Ga", "Ga", "Ti", "Ga", "Ga", "Ni", "Ni", "Ni", "Ni", "Ni", "Ni", "Ni", "Ni", "Ni", "Ni", "Ti", "Ga", "Ti", "Ga", "Ti", "Ga", "Ti", "Ga", "Ga", "Ti", "Ni", "Ni", "Ni", "Ni", "Ni", "Ni", "Ni", "Ni", "Ni", "Ni", "Ga", "Ga", "Ga", "Ga", "Ga", "Ti", "Ti", "Ti", "Ti", "Ti", "Ni", "Ni", "Ni", "Ni", "Ni", "Ni", "Ni", "Ni", "Ni", "Ni"], "cartesian_positions_angstrom": [[-2.15, 3.92, -15.681], [1.204, 6.44, -15.627], [1.644, 9.32, -15.63], [-1.667, 6.859, -15.618], [-7.905, 4.694, -15.593], [-4.694, 7.276, -15.616], [0.859, 3.445, -15.61], [-1.34, 9.783, -15.572], [-5.068, 4.343, -15.579], [-4.195, 10.198, -15.562], [-0.84, 2.243, -14.317], [-3.4, 5.707, -14.295], [-0.401, 5.186, -14.281], [-3.799, 2.566, -14.239], [0.023, 8.093, -14.156], [2.708, 7.633, -14.133], [-2.932, 8.42, -14.156], [2.346, 4.823, -14.13], [-6.292, 5.853, -13.874], [-2.286, 11.494, -13.868], [-2.021, 3.948, -12.924], [0.178, 0.483, -12.906], [-4.22, 10.188, -12.807], [-4.689, 7.378, -12.83], [-1.234, 9.557, -12.768], [1.132, 6.431, -12.758], [0.684, 3.484, -12.72], [-2.461, 1.277, -12.59], [-4.588, 4.298, -12.622], [-1.844, 6.63, -12.576], [-6.279, 5.802, -11.252], [-2.341, 11.454, -11.258], [-4.021, 2.079, -10.346], [-0.14, 6.28, -10.36], [-0.428, 2.078, -10.339], [-3.704, 6.27, -10.319], [-4.543, 10.435, -10.13], [-0.034, 4.193, -8.709], [0.004, 8.342, -8.68], [-4.056, 4.177, -8.661], [-4.121, 8.325, -8.635], [-0.063, 0.04, -8.625], [-6.239, 4.198, -7.361], [2.081, 4.132, -7.34], [2.054, 8.373, -7.241], [-2.044, 4.187, -7.236], [-2.059, 8.361, -7.267], [-2.084, 10.475, -5.922], [-6.266, 6.252, -5.922], [2.082, 6.235, -5.921], [-2.09, 2.09, -5.874], [-2.084, 6.286, -5.882], [-4.176, 2.088, -4.326], [-4.176, 6.264, -4.326], [-4.176, 10.439, -4.326], [0.0, 2.088, -4.326], [0.0, 6.264, -4.326], [-4.176, 4.176, -2.748], [-4.176, 8.351, -2.748], [0.0, 0.0, -2.748], [0.0, 4.176, -2.748], [0.0, 8.351, -2.748], [-6.264, 4.176, -1.374], [2.088, 4.176, -1.374], [2.088, 8.351, -1.374], [-2.088, 4.176, -1.374], [-2.088, 8.351, -1.374], [-2.088, 10.439, 0.0], [-6.264, 6.264, 0.0], [2.088, 6.264, 0.0], [-2.088, 2.088, 0.0], [-2.088, 6.264, 0.0], [-4.176, 2.088, 1.579], [-4.176, 6.264, 1.579], [-4.176, 10.439, 1.579], [0.0, 2.088, 1.579], [0.0, 6.264, 1.579], [-4.176, 4.176, 3.158], [-4.176, 8.351, 3.158], [0.0, 0.0, 3.158], [0.0, 4.176, 3.158], [0.0, 8.351, 3.158], [-6.264, 4.176, 4.531], [2.088, 4.176, 4.531], [2.088, 8.351, 4.531], [-2.088, 4.176, 4.531], [-2.088, 8.351, 4.531], [-2.052, 10.444, 5.91], [-6.237, 6.258, 5.92], [2.066, 6.275, 5.913], [-2.118, 2.077, 5.912], [-2.093, 6.268, 5.888], [-0.01, 2.066, 7.432], [-4.164, 10.449, 7.428], [-0.048, 6.282, 7.503], [-4.129, 6.238, 7.528], [0.002, 10.372, 7.587], [-0.025, 4.15, 8.99], [-4.157, 8.392, 9.018], [-8.324, 4.169, 9.021], [-4.138, 4.149, 9.131], [-0.07, 8.256, 9.244], [2.071, 4.246, 10.243], [-6.26, 4.154, 10.448], [2.139, 8.351, 10.481], [-1.988, 3.81, 10.51], [-2.209, 8.855, 10.543], [1.169, 6.216, 11.298], [-1.452, 1.856, 12.286], [-2.513, 10.854, 12.351], [-0.322, 7.855, 12.403], [-3.503, 4.886, 12.437], [-0.594, 4.885, 12.477], [-6.513, 5.575, 12.475], [-3.187, 7.985, 12.65], [-6.154, 8.451, 12.658], [2.824, 7.243, 12.653], [-4.058, 2.203, 12.768], [0.338, 2.898, 13.684], [-4.745, 6.606, 13.831], [1.004, 6.193, 13.914], [-1.949, 6.313, 13.919], [-8.145, 4.354, 13.898], [-4.294, 9.778, 13.956], [-5.303, 3.954, 14.024], [-2.285, 3.473, 14.056], [1.413, 8.871, 14.082], [-1.576, 9.35, 14.154], [-6.554, 5.646, 15.304], [-6.091, 8.484, 15.36], [-0.576, 4.695, 15.309], [-1.061, 1.765, 15.402], [2.697, 7.223, 15.412], [-0.292, 7.644, 15.401], [-3.21, 8.018, 15.387], [-2.774, 11.071, 15.417], [-3.572, 5.122, 15.416], [-4.01, 2.249, 15.493], [-8.162, 4.352, 16.878], [-2.23, 3.515, 16.796], [-4.894, 6.79, 16.815], [1.01, 5.987, 16.814], [-1.557, 9.302, 16.822], [0.582, 3.079, 16.872], [-1.872, 6.333, 16.792], [-4.396, 9.711, 16.819], [1.449, 8.874, 16.84], [-5.342, 4.013, 16.816], [2.686, 7.208, 18.276], [-4.016, 2.264, 18.225], [-6.521, 5.616, 18.281], [-0.663, 4.735, 18.254], [-3.171, 8.019, 18.218], [-6.081, 8.505, 18.249], [-0.232, 7.648, 18.248], [-2.746, 10.997, 18.256], [-1.099, 1.811, 18.269], [-3.586, 5.138, 18.249], [0.558, 3.129, 19.684], [-1.915, 6.393, 19.636], [-4.346, 9.68, 19.706], [1.37, 8.966, 19.695], [-5.258, 3.941, 19.672], [0.95, 5.945, 19.718], [-1.506, 9.286, 19.6], [-8.159, 4.305, 19.677], [-2.368, 3.476, 19.71], [-4.785, 6.827, 19.697]]}, "structure_relaxed_in_r2scan": {"lattice_angstrom": [[4.176, 8.351, 0.0], [-8.351, 4.176, 0.0], [0.629, -5.022, 36.745]], "species": ["Ti", "Ti", "Ga", "Ga", "Ti", "Ti", "Ga", "Ti", "Ga", "Ga", "Ni", "Ni", "Ni", "Ni", "Ni", "Ni", "Ni", "Ni", "Ni", "Ni", "Ga", "Ga", "Ti", "Ga", "Ga", "Ga", "Ti", "Ti", "Ti", "Ti", "Ga", "Ga", "Sb", "Sb", "Sb", "Sb", "Sb", "Ga", "Ga", "Ga", "Ga", "Ga", "As", "As", "As", "As", "As", "Ga", "Ga", "Ga", "Ga", "Ga", "Sb", "Sb", "Sb", "Sb", "Sb", "Ga", "Ga", "Ga", "Ga", "Ga", "As", "As", "As", "As", "As", "Ga", "Ga", "Ga", "Ga", "Ga", "Sb", "Sb", "Sb", "Sb", "Sb", "Ga", "Ga", "Ga", "Ga", "Ga", "As", "As", "As", "As", "As", "Ga", "Ga", "Ga", "Ga", "Ga", "Sb", "Sb", "Sb", "Sb", "Sb", "Ga", "Ga", "Ga", "Ga", "Ga", "As", "As", "As", "As", "As", "Ni", "Ti", "Ti", "Ti", "Ti", "Ga", "Ga", "Ga", "Ti", "Ga", "Ga", "Ni", "Ni", "Ni", "Ni", "Ni", "Ni", "Ni", "Ni", "Ni", "Ni", "Ti", "Ga", "Ti", "Ga", "Ti", "Ga", "Ti", "Ga", "Ga", "Ti", "Ni", "Ni", "Ni", "Ni", "Ni", "Ni", "Ni", "Ni", "Ni", "Ni", "Ga", "Ga", "Ga", "Ga", "Ga", "Ti", "Ti", "Ti", "Ti", "Ti", "Ni", "Ni", "Ni", "Ni", "Ni", "Ni", "Ni", "Ni", "Ni", "Ni"], "cartesian_positions_angstrom": [[-2.156, 3.922, -15.688], [1.187, 6.447, -15.64], [1.661, 9.342, -15.609], [-1.69, 6.859, -15.606], [-7.893, 4.698, -15.596], [-4.699, 7.269, -15.616], [0.866, 3.449, -15.612], [-1.334, 9.764, -15.585], [-5.059, 4.332, -15.59], [-4.185, 10.188, -15.548], [-0.825, 2.272, -14.288], [-3.415, 5.716, -14.274], [-0.419, 5.164, -14.29], [-3.802, 2.553, -14.217], [0.041, 8.114, -14.162], [2.7, 7.618, -14.134], [-2.941, 8.416, -14.109], [2.335, 4.846, -14.142], [-6.273, 5.82, -13.881], [-2.268, 11.47, -13.888], [-2.042, 3.946, -12.935], [0.197, 0.46, -12.908], [-4.234, 10.198, -12.813], [-4.721, 7.397, -12.833], [-1.232, 9.546, -12.772], [1.104, 6.434, -12.773], [0.698, 3.504, -12.726], [-2.424, 1.256, -12.583], [-4.636, 4.296, -12.649], [-1.867, 6.612, -12.558], [-6.275, 5.814, -11.243], [-2.352, 11.449, -11.252], [-4.021, 2.074, -10.364], [-0.126, 6.279, -10.363], [-0.431, 2.071, -10.34], [-3.735, 6.272, -10.318], [-4.532, 10.438, -10.121], [-0.025, 4.186, -8.72], [0.003, 8.337, -8.687], [-4.045, 4.176, -8.67], [-4.13, 8.325, -8.634], [-0.046, 0.045, -8.614], [-6.229, 4.195, -7.352], [2.08, 4.125, -7.328], [2.055, 8.374, -7.238], [-2.035, 4.185, -7.228], [-2.058, 8.353, -7.266], [-2.08, 10.468, -5.924], [-6.264, 6.247, -5.916], [2.081, 6.233, -5.923], [-2.09, 2.092, -5.874], [-2.082, 6.28, -5.884], [-4.176, 2.088, -4.326], [-4.176, 6.264, -4.326], [-4.176, 10.439, -4.326], [0.0, 2.088, -4.326], [0.0, 6.264, -4.326], [-4.176, 4.176, -2.748], [-4.176, 8.351, -2.748], [0.0, 0.0, -2.748], [0.0, 4.176, -2.748], [0.0, 8.351, -2.748], [-6.264, 4.176, -1.374], [2.088, 4.176, -1.374], [2.088, 8.351, -1.374], [-2.088, 4.176, -1.374], [-2.088, 8.351, -1.374], [-2.088, 10.439, 0.0], [-6.264, 6.264, 0.0], [2.088, 6.264, 0.0], [-2.088, 2.088, 0.0], [-2.088, 6.264, 0.0], [-4.176, 2.088, 1.579], [-4.176, 6.264, 1.579], [-4.176, 10.439, 1.579], [0.0, 2.088, 1.579], [0.0, 6.264, 1.579], [-4.176, 4.176, 3.158], [-4.176, 8.351, 3.158], [0.0, 0.0, 3.158], [0.0, 4.176, 3.158], [0.0, 8.351, 3.158], [-6.264, 4.176, 4.531], [2.088, 4.176, 4.531], [2.088, 8.351, 4.531], [-2.088, 4.176, 4.531], [-2.088, 8.351, 4.531], [-2.057, 10.445, 5.913], [-6.238, 6.256, 5.92], [2.065, 6.274, 5.911], [-2.12, 2.077, 5.911], [-2.102, 6.266, 5.886], [-0.016, 2.067, 7.428], [-4.167, 10.453, 7.431], [-0.05, 6.291, 7.487], [-4.134, 6.24, 7.521], [0.0, 10.403, 7.583], [-0.031, 4.157, 8.975], [-4.162, 8.39, 9.02], [-8.347, 4.173, 9.023], [-4.144, 4.172, 9.157], [-0.082, 8.29, 9.21], [2.065, 4.21, 10.219], [-6.286, 4.194, 10.45], [2.101, 8.334, 10.483], [-1.963, 3.83, 10.524], [-2.215, 8.846, 10.549], [1.217, 6.172, 11.31], [-1.477, 1.85, 12.27], [-2.514, 10.857, 12.343], [-0.289, 7.88, 12.389], [-3.518, 4.9, 12.436], [-0.592, 4.878, 12.481], [-6.5, 5.584, 12.485], [-3.154, 7.977, 12.658], [-6.188, 8.428, 12.651], [2.822, 7.246, 12.66], [-4.058, 2.22, 12.74], [0.289, 2.871, 13.637], [-4.726, 6.63, 13.847], [0.991, 6.211, 13.902], [-1.938, 6.294, 13.931], [-8.14, 4.343, 13.896], [-4.276, 9.757, 13.932], [-5.301, 3.95, 14.025], [-2.283, 3.482, 14.038], [1.368, 8.864, 14.082], [-1.555, 9.364, 14.136], [-6.574, 5.646, 15.303], [-6.091, 8.495, 15.331], [-0.576, 4.686, 15.322], [-1.076, 1.783, 15.393], [2.71, 7.238, 15.394], [-0.285, 7.641, 15.406], [-3.177, 8.014, 15.399], [-2.779, 11.054, 15.409], [-3.575, 5.118, 15.401], [-4.009, 2.257, 15.484], [-8.165, 4.367, 16.857], [-2.266, 3.507, 16.814], [-4.904, 6.81, 16.762], [1.05, 5.959, 16.815], [-1.537, 9.317, 16.833], [0.613, 3.089, 16.852], [-1.866, 6.327, 16.779], [-4.429, 9.69, 16.806], [1.458, 8.904, 16.861], [-5.335, 4.0, 16.789], [2.688, 7.209, 18.27], [-4.025, 2.27, 18.242], [-6.506, 5.614, 18.282], [-0.658, 4.73, 18.258], [-3.181, 8.025, 18.223], [-6.075, 8.485, 18.292], [-0.244, 7.631, 18.244], [-2.746, 11.005, 18.25], [-1.074, 1.828, 18.288], [-3.589, 5.16, 18.241], [0.563, 3.127, 19.731], [-1.927, 6.386, 19.658], [-4.336, 9.701, 19.731], [1.364, 8.955, 19.683], [-5.243, 3.948, 19.699], [0.954, 5.948, 19.726], [-1.507, 9.288, 19.605], [-8.169, 4.295, 19.701], [-2.387, 3.483, 19.702], [-4.768, 6.834, 19.758]]}}], "notes_on_the_results": {"notes": ["at electron barriers under 0.19 eV the Fermi level is inside r²SCAN's own conduction band, whose electrons may hold the barrier up", "the search could add or remove atoms at the chemical potentials given, as if from a reservoir, and the interface energy includes what that gained; had the two crystals been their only source, with pure elements left over or the alloy's proportions shifted, the same cells would give 1.55 J/m², or less if those elements reacted in turn", "along (001) this ordered alloy is a stack of pure planes, and the search tried only three of each face's four endings, so which parent compound's layer meets the contact, and a surplus of up to a plane, may come from that limit or from only a slight preference"]}, "run_times": ["structure search with the learned potential PET-MAD, 3 runs (142 to 168 atoms): 504 to 1,305 s each on 16 vCPUs (AMD EPYC, Intel Xeon).", "r²SCAN relaxation in our DFT code, 2 runs (142 to 168 atoms): 276 to 403 s each on 16 vCPUs (AMD EPYC, Intel Xeon).", "r²SCAN single point in our DFT code (142 atoms): 461 s on 60 vCPUs (AMD EPYC).", "r²SCAN single point in our DFT code (168 atoms): 235 s on 60 vCPUs (AMD EPYC)."]}